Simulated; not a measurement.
{"formula": "Cu2ZnSnS4", "space_group": "P-42c", "property": "Bader charges", "method": {"name": "r²SCAN, with Bader's analysis of the density", "program": "our DFT code", "known_error": "In our tests on over 100 crystals, our DFT code's and VASP's mean charges of an element differed by 0.01 e in the median, and by about 0.3 e at most, in perchlorates, where our DFT code's match a calculation with all the electrons."}, "notes": ["A Bader charge is not an oxidation state: in a salt it's usually smaller, and in an alloy it also counts how the atoms share the space.", "Our own script averages the atoms' charges, and gives any maximum of the density on a bond between two like atoms of a non-metal or metalloid to those atoms.", "The values leave out spin–orbit coupling.", "The remaining notes are on the crystal's structure and ground state.", "r²SCAN puts Cu's and Ag's filled d levels too high, so such a compound's gap is typically 0.6 to 1.1 eV too narrow, and can close."], "structure": {"cell": {"a": 5.414, "c": 10.822}, "sites": [["Cu", "2b", 0.5, 0, 0.25], ["Cu", "2e", 0, 0, 0], ["Zn", "2f", 0.5, 0.5, 0], ["Sn", "2d", 0, 0.5, 0.25], ["S", "8n", 0.235, 0.2571, 0.6209]], "relaxed_in": "r²SCAN", "starting_structure": "a calculated one from the Open Quantum Materials Database"}, "values": {"mean_charges_e": {"Cu": 0.54, "Zn": 0.95, "Sn": 1.53, "S": -0.89}, "mean_basin_volumes_Å3": {"Cu": 13.9, "Zn": 13.2, "Sn": 18.6, "S": 24.8}}, "ground_state": {"method": "r²SCAN", "program": "our DFT code", "energy_above_hull_meV_per_atom": 3, "magnetic_order": "none"}, "run_times": {"this_property": ["Our DFT code, r²SCAN single point with Bader charges (16 atoms, 128 k-points): 49 s on 4 vCPUs (AMD EPYC)."]}}